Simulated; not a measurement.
{"formula": "FrNaSO4", "space_group": "P2_1/m", "property": "relaxed structure and formation energy", "method": {"name": "r²SCAN", "program": "dft", "known_error": "On oxides and halides in our tests, it missed measured formation enthalpies by 0.07 eV per atom and volumes by 1% on average."}, "notes": ["The values with spin–orbit coupling rest on a further run, with no atom moved. All the others leave it out.", "The hull is built from a list of measured and predicted phases of these elements, in the same method. Most of those were relaxed by a learned potential and then loosely by DFT, which in a few left the potential's cell as it was.", "A label such as O1 counts that element's sites, in the structure's order.", "Our list of phases has no other structure of this formula, so none was compared.", "Nearly all the compounds of Fr from which the hull is built are copies of like elements' compounds, so a missing competing phase is likelier than usual.", "Francium has no stable isotope, so this crystal is radioactive.", "The gap in r²SCAN is typically 20 to 30% too narrow, by our tests."], "structure": {"cell": {"a": 5.411, "b": 5.571, "c": 8.376, "beta": 93.61}, "sites": [["Fr", "2e", 0.2492, 0.25, 0.1338], ["Na", "2e", 0.7976, 0.25, 0.4606], ["S", "2e", 0.3239, 0.25, 0.6828], ["O", "2e", 0.2306, 0.25, 0.5112], ["O", "2e", 0.5984, 0.25, 0.6938], ["O", "4f", 0.233, 0.0307, 0.7608]], "relaxed_in": "r²SCAN", "before_relaxation": {"source": "a guess, made by putting other elements into another crystal's structure, with its cell estimated from like compounds, by learned potentials and a fit to DFT's volumes", "space_group": "P2_1/m", "cell": {"a": 5.517, "b": 5.541, "c": 8.182, "beta": 93.87}, "sites": [["Fr", "2e", 0.2439, 0.25, 0.1399], ["Na", "2e", 0.7963, 0.25, 0.4565], ["S", "2e", 0.3245, 0.25, 0.6915], ["O", "2e", 0.2184, 0.25, 0.5169], ["O", "2e", 0.5959, 0.25, 0.6938], ["O", "4f", 0.2411, 0.0276, 0.7751]]}}, "values": {"formation_energy_eV_per_atom": -1.964, "energy_above_hull_meV_per_atom": 15, "band_gap_eV": 5.32, "gap_is_direct": false, "least_direct_gap_eV": 5.39, "density_g_per_cm3": 4.51, "volume_Å3_per_atom": 18.0, "magnetic_order": "none", "formation_energy_with_spin_orbit_eV_per_atom": -1.964, "band_gap_with_spin_orbit_eV": 5.33, "least_direct_gap_with_spin_orbit_eV": 5.39, "dimensions_of_bonding": 3, "is_polar": false, "nearest_neighbours_Å": {"S–O": 1.48, "Na–O": 2.29, "Fr–O": 3.17}, "neighbours": {"Fr": "9 O at 3.17 to 3.35 Å", "Na": "7 O (4 at 2.29 to 2.42 and 3 at 2.80 to 3.12 Å) [2 more O at 3.55 Å]", "S": "4 O (3 at 1.48 and 1 at 1.49 Å)", "O1": "1 S at 1.49 Å, 4 Na (1 at 2.35, 2 at 2.80 and 1 at 3.12 Å) and 1 Fr at 3.17 Å", "O2": "1 S at 1.48 Å, 1 Na at 2.29 Å and 2 Fr at 3.22 Å", "O3": "1 S at 1.48 Å, 1 Na at 2.42 Å and 3 Fr (1 at 3.21, 1 at 3.28 and 1 at 3.35 Å)"}, "shortest_distances_of_other_pairs_Å": {"Na–S": 3.09, "Na–Na": 3.58, "Fr–Na": 3.78}, "lowest_mixture_of_other_formulas": [{"formula": "Fr2SO4", "space_group": "Pnma", "share_of_atoms": 0.5, "formation_energy_eV_per_atom": -1.989, "structure_is_by_analogy": true}, {"formula": "Na2SO4", "space_group": "Fddd", "share_of_atoms": 0.5, "formation_energy_eV_per_atom": -1.969, "structure_is_from": "the Materials Project"}], "energy_above_that_mixture_meV_per_atom": 15}, "notes_on_the_results": {"notes": ["DFT reaches this structure both by itself and after a learned potential has taken the relaxation's first steps. No distortion of lower symmetry was looked for, except any that an order of spins or orbitals brings, so the crystal may be unstable against one.", "Through its 7 O, Na shares edges with 4 Na and 3 S, and corners with 4 Na and 1 S. Through its 4 O, S shares edges with 3 Na, and a corner with 1 Na. That count leaves out Fr.", "The formation energy is relative to bcc Fr (a calculated form, as the solid has never been made), bcc Na, orthorhombic S₈ and O₂ molecules.", "The relaxed crystal is itself among the listed phases, one built by analogy with a form of CsNaSO₄.", "No moments survive from a start with parallel spins.", "The band gap is indirect, from the zone-boundary point k = (0.5, 0, −0.5) to Γ. The least direct gap lies at Γ. Here k is in the reciprocal axes of the conventional cell."]}, "run_times": {"relaxation_and_ground_state": ["The learned potential PET-MAD, first guess at the structure, which DFT may not use (14 atoms): 10 s on 4 vCPUs (AMD EPYC).", "r²SCAN single point, 3 runs (14 atoms): from 13 s (24 k-points) to 52 s (40 k-points, spin-polarised) on 4 vCPUs (Intel Xeon), summing to 1.9 min.", "r²SCAN single point (14 atoms, 168 k-points): 15 s on 16 vCPUs (Intel Xeon).", "r²SCAN relaxation (14 atoms, 40 k-points, 13 steps): 59 s on 16 vCPUs (Intel Xeon).", "r²SCAN relaxation (14 atoms, 24 k-points, 5 steps): 51 s on 4 vCPUs (Intel Xeon).", "r²SCAN single point with band energies (14 atoms, 36 k-points, bands at 96 k-points): 10 s on 16 vCPUs (AMD EPYC).", "r²SCAN single point with band energies (14 atoms, 36 k-points, bands at 21 k-points): 17 s on 4 vCPUs (Intel Xeon).", "r²SCAN+SOC single point with band energies (14 atoms, 24 k-points, bands at 13 k-points): 31 s on 16 vCPUs (Intel Xeon).", "Together these used 43 vCPU-minutes."]}}